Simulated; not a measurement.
{"series": "On α-AlF₃(01-12) at its sixfold site, one Al atom takes one acac after another", "what_changes": "their number", "about": "These values are gathered from the members' own records, and the series may have further members that aren't given here. A pair of members is compared in the methods that have both. The methods disagree on it if two put it in opposite orders, each by more than any stated margin, and it's otherwise too close to tell if one is within that margin. Signs are counted likewise. A percentage is null where the mean size is within the margin. Agreement between methods doesn't show that they're right.", "quantities": [{"quantity": "the energy to take up the last ligand from its acid, in eV", "methods_and_checks": ["A model of a step in thermal atomic layer etching. Materials and reagents are varied systematically, so this pair needn't be a known or workable etch. Each value is the energy of its equation's right side less the left, so a large positive one is a very unfavourable step. What isn't in square brackets is a gas. Each gas is the one written molecule, though some would condense or form dimers, as those of Al and Ga do strongly. Plane-wave PAW DFT, with no zero-point terms. Learned potentials proposed the structures, r²SCAN+rVV10 converged them, and any other method is a single point on those. RPBE has no dispersion term, so can put a state that dispersion binds, as it does a large adsorbed molecule, far too high. This sort missed our check against the temperatures at which chlorosilanes and TiCl₄ begin to etch fluoride powders, which tests only an order. Over 17 cases, the energy of an atom's whole removal from one flat face in r²SCAN+rVV10 put 28 of 38 like pairs (74%) in the measured order, where the mark was 75% and chance gives 50%. Those cases rest on seven slabs, and no other ligand or sort of surface was tested. With two or more ligands on the atom, one search alone can miss a far lower form. "], "members": [{"member": "1", "note": "[surface] + Hacac → [Al with 1 acac] + HF. acac is acetylacetonate.", "r²SCAN+rVV10": -1.25, "HSE06-D3(BJ)": -1.23, "rev-vdW-DF2": -1.05, "RPBE": -0.24, "ωB97M-V": -1.33}, {"member": "2", "note": "[Al with 1 acac] + Hacac → [Al with 2 acac] + HF. acac is acetylacetonate. By a learned potential, the surface with 2 acac on its Al atom and 2 F fewer is metastable by about 1.1 eV.", "r²SCAN+rVV10": -0.09, "HSE06-D3(BJ)": 0.11, "rev-vdW-DF2": 0.11, "RPBE": 1.65, "ωB97M-V": -0.26}, {"member": "3", "note": "[Al with 2 acac] + Hacac → [Al with 3 acac] + HF. acac is acetylacetonate. By a learned potential, the surface with 3 acac on its Al atom and 3 F fewer is metastable by about 1.8 eV. Its own record lists a doubt.", "r²SCAN+rVV10": 0.87, "HSE06-D3(BJ)": 0.68, "rev-vdW-DF2": 0.83, "RPBE": 1.19, "ωB97M-V": 0.78}], "agreement": {"margin": 0.03, "all methods but RPBE": {"on_each_member's_sign": {"agree": 2, "disagree": 1}, "on_each_pair's_order": {"agree": 3, "disagree": 0}}, "all methods": {"on_each_member's_sign": {"agree": 2, "disagree": 1}, "on_each_pair's_order": {"agree": 2, "disagree": 1}}, "HSE06-D3(BJ) against r²SCAN+rVV10": {"on_each_member's_sign": {"agree": 2, "disagree": 1}, "on_each_pair's_order": {"agree": 3, "disagree": 0}, "mean_difference": 0.01, "mean_absolute_difference_as_percent_of_the_mean_size": 18.6, "mean_absolute_difference_in_changes_between_members_as_percent_of_their_mean_size": 18.4}, "rev-vdW-DF2 against r²SCAN+rVV10": {"on_each_member's_sign": {"agree": 2, "disagree": 1}, "on_each_pair's_order": {"agree": 3, "disagree": 0}, "mean_difference": 0.12, "mean_absolute_difference_as_percent_of_the_mean_size": 19.9, "mean_absolute_difference_in_changes_between_members_as_percent_of_their_mean_size": 11.3}, "ωB97M-V against r²SCAN+rVV10": {"on_each_member's_sign": {"agree": 3, "disagree": 0}, "on_each_pair's_order": {"agree": 3, "disagree": 0}, "mean_difference": -0.113, "mean_absolute_difference_as_percent_of_the_mean_size": 15.4, "mean_absolute_difference_in_changes_between_members_as_percent_of_their_mean_size": 4.2}, "RPBE against r²SCAN+rVV10": {"on_each_member's_sign": {"agree": 2, "disagree": 1}, "on_each_pair's_order": {"agree": 2, "disagree": 1}, "mean_difference": 1.02, "mean_absolute_difference_as_percent_of_the_mean_size": 138.9, "mean_absolute_difference_in_changes_between_members_as_percent_of_their_mean_size": 67.0}}}, {"quantity": "the energy for the atom to leave with its ligands, in eV", "methods_and_checks": ["A model of a step in thermal atomic layer etching. Materials and reagents are varied systematically, so this pair needn't be a known or workable etch. Each value is the energy of its equation's right side less the left, so a large positive one is a very unfavourable step. What isn't in square brackets is a gas. Each gas is the one written molecule, though some would condense or form dimers, as those of Al and Ga do strongly. Plane-wave PAW DFT, with no zero-point terms. Learned potentials proposed the structures, r²SCAN+rVV10 converged them, and any other method is a single point on those. RPBE has no dispersion term, so can put a state that dispersion binds, as it does a large adsorbed molecule, far too high. This sort missed our check against the temperatures at which chlorosilanes and TiCl₄ begin to etch fluoride powders, which tests only an order. Over 17 cases, the energy of an atom's whole removal from one flat face in r²SCAN+rVV10 put 28 of 38 like pairs (74%) in the measured order, where the mark was 75% and chance gives 50%. Those cases rest on seven slabs, and no other ligand or sort of surface was tested. With two or more ligands on the atom, one search alone can miss a far lower form. "], "members": [{"member": "1", "note": "[Al with 1 acac] → [vacancy] + AlF₂(acac). In r²SCAN+rVV10 the vacancy can heal by 0.8 eV.", "r²SCAN+rVV10": 5.81, "HSE06-D3(BJ)": 5.33, "rev-vdW-DF2": 4.82, "RPBE": 2.67, "ωB97M-V": 5.64}, {"member": "2", "note": "[Al with 2 acac] → [vacancy] + AlF(acac)₂. By a learned potential, the surface with 2 acac on its Al atom and 2 F fewer is metastable by about 1.1 eV. In r²SCAN+rVV10 the vacancy can heal by 0.8 eV.", "r²SCAN+rVV10": 5.99, "HSE06-D3(BJ)": 5.32, "rev-vdW-DF2": 4.89, "RPBE": 1.39, "ωB97M-V": 5.93}, {"member": "3", "note": "[Al with 3 acac] → [vacancy] + Al(acac)₃. By a learned potential, the surface with 3 acac on its Al atom and 3 F fewer is metastable by about 1.8 eV. In r²SCAN+rVV10 the vacancy can heal by 0.8 eV. Its own record lists a doubt.", "r²SCAN+rVV10": 5.01, "HSE06-D3(BJ)": 4.57, "rev-vdW-DF2": 4.02, "RPBE": 0.51, "ωB97M-V": 4.98}], "agreement": {"margin": 0.03, "all methods but RPBE": {"on_each_member's_sign": {"agree": 3, "disagree": 0}, "on_each_pair's_order": {"agree": 2, "disagree": 0, "too_close_to_tell": 1}}, "all methods": {"on_each_member's_sign": {"agree": 3, "disagree": 0}, "on_each_pair's_order": {"agree": 2, "disagree": 1}}, "HSE06-D3(BJ) against r²SCAN+rVV10": {"on_each_member's_sign": {"agree": 3, "disagree": 0}, "on_each_pair's_order": {"agree": 2, "disagree": 0, "too_close_to_tell": 1}, "mean_difference": -0.53, "mean_absolute_difference_as_percent_of_the_mean_size": 9.5, "mean_absolute_difference_in_changes_between_members_as_percent_of_their_mean_size": 23.5}, "rev-vdW-DF2 against r²SCAN+rVV10": {"on_each_member's_sign": {"agree": 3, "disagree": 0}, "on_each_pair's_order": {"agree": 3, "disagree": 0}, "mean_difference": -1.03, "mean_absolute_difference_as_percent_of_the_mean_size": 18.3, "mean_absolute_difference_in_changes_between_members_as_percent_of_their_mean_size": 11.2}, "ωB97M-V against r²SCAN+rVV10": {"on_each_member's_sign": {"agree": 3, "disagree": 0}, "on_each_pair's_order": {"agree": 3, "disagree": 0}, "mean_difference": -0.0867, "mean_absolute_difference_as_percent_of_the_mean_size": 1.5, "mean_absolute_difference_in_changes_between_members_as_percent_of_their_mean_size": 14.3}, "RPBE against r²SCAN+rVV10": {"on_each_member's_sign": {"agree": 3, "disagree": 0}, "on_each_pair's_order": {"agree": 2, "disagree": 1}, "mean_difference": -4.08, "mean_absolute_difference_as_percent_of_the_mean_size": 72.8, "mean_absolute_difference_in_changes_between_members_as_percent_of_their_mean_size": 149.0}}}, {"quantity": "the energy of the whole removal from this site, in eV", "methods_and_checks": ["A model of a step in thermal atomic layer etching. Materials and reagents are varied systematically, so this pair needn't be a known or workable etch. Each value is the energy of its equation's right side less the left, so a large positive one is a very unfavourable step. What isn't in square brackets is a gas. Each gas is the one written molecule, though some would condense or form dimers, as those of Al and Ga do strongly. Plane-wave PAW DFT, with no zero-point terms. Learned potentials proposed the structures, r²SCAN+rVV10 converged them, and any other method is a single point on those. RPBE has no dispersion term, so can put a state that dispersion binds, as it does a large adsorbed molecule, far too high. This sort missed our check against the temperatures at which chlorosilanes and TiCl₄ begin to etch fluoride powders, which tests only an order. Over 17 cases, the energy of an atom's whole removal from one flat face in r²SCAN+rVV10 put 28 of 38 like pairs (74%) in the measured order, where the mark was 75% and chance gives 50%. Those cases rest on seven slabs, and no other ligand or sort of surface was tested. With two or more ligands on the atom, one search alone can miss a far lower form. "], "members": [{"member": "1", "note": "[surface] + Hacac → [vacancy] + AlF₂(acac) + HF. In r²SCAN+rVV10 the vacancy can heal by 0.8 eV.", "r²SCAN+rVV10": 4.56, "HSE06-D3(BJ)": 4.11, "rev-vdW-DF2": 3.78, "RPBE": 2.43, "ωB97M-V": 4.31}, {"member": "2", "note": "[surface] + 2 Hacac → [vacancy] + AlF(acac)₂ + 2 HF. In r²SCAN+rVV10 the vacancy can heal by 0.8 eV.", "r²SCAN+rVV10": 4.65, "HSE06-D3(BJ)": 4.2, "rev-vdW-DF2": 3.95, "RPBE": 2.8, "ωB97M-V": 4.34}, {"member": "3", "note": "[surface] + 3 Hacac → [vacancy] + Al(acac)₃ + 3 HF. In r²SCAN+rVV10 the vacancy can heal by 0.8 eV. Its own record lists a doubt.", "r²SCAN+rVV10": 4.54, "HSE06-D3(BJ)": 4.13, "rev-vdW-DF2": 3.91, "RPBE": 3.11, "ωB97M-V": 4.18}], "agreement": {"margin": 0.03, "all methods but RPBE": {"on_each_member's_sign": {"agree": 3, "disagree": 0}, "on_each_pair's_order": {"agree": 1, "disagree": 1, "too_close_to_tell": 1}}, "all methods": {"on_each_member's_sign": {"agree": 3, "disagree": 0}, "on_each_pair's_order": {"agree": 0, "disagree": 2, "too_close_to_tell": 1}}, "HSE06-D3(BJ) against r²SCAN+rVV10": {"on_each_member's_sign": {"agree": 3, "disagree": 0}, "on_each_pair's_order": {"agree": 2, "disagree": 0, "too_close_to_tell": 1}, "mean_difference": -0.437, "mean_absolute_difference_as_percent_of_the_mean_size": 9.5, "mean_absolute_difference_in_changes_between_members_as_percent_of_their_mean_size": 36.4}, "rev-vdW-DF2 against r²SCAN+rVV10": {"on_each_member's_sign": {"agree": 3, "disagree": 0}, "on_each_pair's_order": {"agree": 2, "disagree": 0, "too_close_to_tell": 1}, "mean_difference": -0.703, "mean_absolute_difference_as_percent_of_the_mean_size": 15.3, "mean_absolute_difference_in_changes_between_members_as_percent_of_their_mean_size": 136.4}, "ωB97M-V against r²SCAN+rVV10": {"on_each_member's_sign": {"agree": 3, "disagree": 0}, "on_each_pair's_order": {"agree": 1, "disagree": 0, "too_close_to_tell": 2}, "mean_difference": -0.307, "mean_absolute_difference_as_percent_of_the_mean_size": 6.7, "mean_absolute_difference_in_changes_between_members_as_percent_of_their_mean_size": 100.0}, "RPBE against r²SCAN+rVV10": {"on_each_member's_sign": {"agree": 3, "disagree": 0}, "on_each_pair's_order": {"agree": 1, "disagree": 1, "too_close_to_tell": 1}, "mean_difference": -1.8, "mean_absolute_difference_as_percent_of_the_mean_size": 39.3, "mean_absolute_difference_in_changes_between_members_as_percent_of_their_mean_size": 636.4}}}, {"quantity": "the energy of the whole removal from the bulk crystal, in eV", "methods_and_checks": ["A model of a step in thermal atomic layer etching. Materials and reagents are varied systematically, so this pair needn't be a known or workable etch. Each value is the energy of its equation's right side less the left, so a large positive one is a very unfavourable step. What isn't in square brackets is a gas. Each gas is the one written molecule, though some would condense or form dimers, as those of Al and Ga do strongly. Plane-wave PAW DFT, with no zero-point terms. Learned potentials proposed the structures, r²SCAN+rVV10 converged them, and any other method is a single point on those. RPBE has no dispersion term, so can put a state that dispersion binds, as it does a large adsorbed molecule, far too high. This sort missed our check against the temperatures at which chlorosilanes and TiCl₄ begin to etch fluoride powders, which tests only an order. Over 17 cases, the energy of an atom's whole removal from one flat face in r²SCAN+rVV10 put 28 of 38 like pairs (74%) in the measured order, where the mark was 75% and chance gives 50%. Those cases rest on seven slabs, and no other ligand or sort of surface was tested. With two or more ligands on the atom, one search alone can miss a far lower form. "], "members": [{"member": "1", "note": "[Al's share of the crystal] + Hacac → AlF₂(acac) + HF.", "r²SCAN+rVV10": 2.24, "HSE06-D3(BJ)": 1.94, "rev-vdW-DF2": 1.79, "RPBE": 0.92, "ωB97M-V": 2.04}, {"member": "2", "note": "[Al's share of the crystal] + 2 Hacac → AlF(acac)₂ + 2 HF.", "r²SCAN+rVV10": 2.32, "HSE06-D3(BJ)": 2.04, "rev-vdW-DF2": 1.96, "RPBE": 1.3, "ωB97M-V": 2.07}, {"member": "3", "note": "[Al's share of the crystal] + 3 Hacac → Al(acac)₃ + 3 HF. Its own record lists a doubt.", "r²SCAN+rVV10": 2.22, "HSE06-D3(BJ)": 1.96, "rev-vdW-DF2": 1.93, "RPBE": 1.61, "ωB97M-V": 1.91}], "agreement": {"margin": 0.03, "all methods but RPBE": {"on_each_member's_sign": {"agree": 3, "disagree": 0}, "on_each_pair's_order": {"agree": 0, "disagree": 1, "too_close_to_tell": 2}}, "all methods": {"on_each_member's_sign": {"agree": 3, "disagree": 0}, "on_each_pair's_order": {"agree": 0, "disagree": 2, "too_close_to_tell": 1}}, "HSE06-D3(BJ) against r²SCAN+rVV10": {"on_each_member's_sign": {"agree": 3, "disagree": 0}, "on_each_pair's_order": {"agree": 2, "disagree": 0, "too_close_to_tell": 1}, "mean_difference": -0.28, "mean_absolute_difference_as_percent_of_the_mean_size": 12.4, "mean_absolute_difference_in_changes_between_members_as_percent_of_their_mean_size": 40.0}, "rev-vdW-DF2 against r²SCAN+rVV10": {"on_each_member's_sign": {"agree": 3, "disagree": 0}, "on_each_pair's_order": {"agree": 1, "disagree": 0, "too_close_to_tell": 2}, "mean_difference": -0.367, "mean_absolute_difference_as_percent_of_the_mean_size": 16.2, "mean_absolute_difference_in_changes_between_members_as_percent_of_their_mean_size": 160.0}, "ωB97M-V against r²SCAN+rVV10": {"on_each_member's_sign": {"agree": 3, "disagree": 0}, "on_each_pair's_order": {"agree": 1, "disagree": 0, "too_close_to_tell": 2}, "mean_difference": -0.253, "mean_absolute_difference_as_percent_of_the_mean_size": 11.2, "mean_absolute_difference_in_changes_between_members_as_percent_of_their_mean_size": 110.0}, "RPBE against r²SCAN+rVV10": {"on_each_member's_sign": {"agree": 3, "disagree": 0}, "on_each_pair's_order": {"agree": 1, "disagree": 1, "too_close_to_tell": 1}, "mean_difference": -0.983, "mean_absolute_difference_as_percent_of_the_mean_size": 43.5, "mean_absolute_difference_in_changes_between_members_as_percent_of_their_mean_size": 710.0}}}, {"quantity": "the energy to take up the last ligand from another reagent, in eV", "methods_and_checks": ["A model of a step in thermal atomic layer etching. Materials and reagents are varied systematically, so this pair needn't be a known or workable etch. Each value is the energy of its equation's right side less the left, so a large positive one is a very unfavourable step. What isn't in square brackets is a gas. Each gas is the one written molecule, though some would condense or form dimers, as those of Al and Ga do strongly. Plane-wave PAW DFT, with no zero-point terms. Learned potentials proposed the structures, r²SCAN+rVV10 converged them, and any other method is a single point on those. RPBE has no dispersion term, so can put a state that dispersion binds, as it does a large adsorbed molecule, far too high. This sort missed our check against the temperatures at which chlorosilanes and TiCl₄ begin to etch fluoride powders, which tests only an order. Over 17 cases, the energy of an atom's whole removal from one flat face in r²SCAN+rVV10 put 28 of 38 like pairs (74%) in the measured order, where the mark was 75% and chance gives 50%. Those cases rest on seven slabs, and no other ligand or sort of surface was tested. With two or more ligands on the atom, one search alone can miss a far lower form. "], "members": [{"member": "1", "note": "[surface] + Sn(acac)₂ → [Al with 1 acac] + SnF(acac).", "r²SCAN+rVV10": -1.48, "HSE06-D3(BJ)": -1.45, "rev-vdW-DF2": -1.31, "RPBE": -0.81, "ωB97M-V": -1.48}, {"member": "2", "note": "[Al with 1 acac] + Sn(acac)₂ → [Al with 2 acac] + SnF(acac). By a learned potential, the surface with 2 acac on its Al atom and 2 F fewer is metastable by about 1.1 eV.", "r²SCAN+rVV10": -0.32, "HSE06-D3(BJ)": -0.12, "rev-vdW-DF2": -0.16, "RPBE": 1.09, "ωB97M-V": -0.4}, {"member": "3", "note": "[Al with 2 acac] + Sn(acac)₂ → [Al with 3 acac] + SnF(acac). By a learned potential, the surface with 3 acac on its Al atom and 3 F fewer is metastable by about 1.8 eV. Its own record lists a doubt.", "r²SCAN+rVV10": 0.64, "HSE06-D3(BJ)": 0.45, "rev-vdW-DF2": 0.57, "RPBE": 0.62, "ωB97M-V": 0.64}], "agreement": {"margin": 0.03, "all methods but RPBE": {"on_each_member's_sign": {"agree": 3, "disagree": 0}, "on_each_pair's_order": {"agree": 3, "disagree": 0}}, "all methods": {"on_each_member's_sign": {"agree": 2, "disagree": 1}, "on_each_pair's_order": {"agree": 2, "disagree": 1}}, "HSE06-D3(BJ) against r²SCAN+rVV10": {"on_each_member's_sign": {"agree": 3, "disagree": 0}, "on_each_pair's_order": {"agree": 3, "disagree": 0}, "mean_difference": 0.0133, "mean_absolute_difference_as_percent_of_the_mean_size": 17.2, "mean_absolute_difference_in_changes_between_members_as_percent_of_their_mean_size": 18.4}, "rev-vdW-DF2 against r²SCAN+rVV10": {"on_each_member's_sign": {"agree": 3, "disagree": 0}, "on_each_pair's_order": {"agree": 3, "disagree": 0}, "mean_difference": 0.0867, "mean_absolute_difference_as_percent_of_the_mean_size": 16.4, "mean_absolute_difference_in_changes_between_members_as_percent_of_their_mean_size": 11.3}, "ωB97M-V against r²SCAN+rVV10": {"on_each_member's_sign": {"agree": 3, "disagree": 0}, "on_each_pair's_order": {"agree": 3, "disagree": 0}, "mean_difference": -0.0267, "mean_absolute_difference_as_percent_of_the_mean_size": 3.3, "mean_absolute_difference_in_changes_between_members_as_percent_of_their_mean_size": 3.8}, "RPBE against r²SCAN+rVV10": {"on_each_member's_sign": {"agree": 2, "disagree": 1}, "on_each_pair's_order": {"agree": 2, "disagree": 1}, "mean_difference": 0.687, "mean_absolute_difference_as_percent_of_the_mean_size": 86.1, "mean_absolute_difference_in_changes_between_members_as_percent_of_their_mean_size": 67.5}}}, {"quantity": "the energy of the whole removal from this site by that reagent, in eV", "methods_and_checks": ["A model of a step in thermal atomic layer etching. Materials and reagents are varied systematically, so this pair needn't be a known or workable etch. Each value is the energy of its equation's right side less the left, so a large positive one is a very unfavourable step. What isn't in square brackets is a gas. Each gas is the one written molecule, though some would condense or form dimers, as those of Al and Ga do strongly. Plane-wave PAW DFT, with no zero-point terms. Learned potentials proposed the structures, r²SCAN+rVV10 converged them, and any other method is a single point on those. RPBE has no dispersion term, so can put a state that dispersion binds, as it does a large adsorbed molecule, far too high. This sort missed our check against the temperatures at which chlorosilanes and TiCl₄ begin to etch fluoride powders, which tests only an order. Over 17 cases, the energy of an atom's whole removal from one flat face in r²SCAN+rVV10 put 28 of 38 like pairs (74%) in the measured order, where the mark was 75% and chance gives 50%. Those cases rest on seven slabs, and no other ligand or sort of surface was tested. With two or more ligands on the atom, one search alone can miss a far lower form. "], "members": [{"member": "1", "note": "[surface] + Sn(acac)₂ → [vacancy] + AlF₂(acac) + SnF(acac). In r²SCAN+rVV10 the vacancy can heal by 0.8 eV.", "r²SCAN+rVV10": 4.34, "HSE06-D3(BJ)": 3.88, "rev-vdW-DF2": 3.51, "RPBE": 1.87, "ωB97M-V": 4.16}, {"member": "2", "note": "[surface] + 2 Sn(acac)₂ → [vacancy] + AlF(acac)₂ + 2 SnF(acac). In r²SCAN+rVV10 the vacancy can heal by 0.8 eV.", "r²SCAN+rVV10": 4.19, "HSE06-D3(BJ)": 3.74, "rev-vdW-DF2": 3.42, "RPBE": 1.67, "ωB97M-V": 4.05}, {"member": "3", "note": "[surface] + 3 Sn(acac)₂ → [vacancy] + Al(acac)₃ + 3 SnF(acac). In r²SCAN+rVV10 the vacancy can heal by 0.8 eV. Its own record lists a doubt.", "r²SCAN+rVV10": 3.86, "HSE06-D3(BJ)": 3.44, "rev-vdW-DF2": 3.12, "RPBE": 1.41, "ωB97M-V": 3.74}], "agreement": {"margin": 0.03, "all methods but RPBE": {"on_each_member's_sign": {"agree": 3, "disagree": 0}, "on_each_pair's_order": {"agree": 3, "disagree": 0}}, "all methods": {"on_each_member's_sign": {"agree": 3, "disagree": 0}, "on_each_pair's_order": {"agree": 3, "disagree": 0}}, "HSE06-D3(BJ) against r²SCAN+rVV10": {"on_each_member's_sign": {"agree": 3, "disagree": 0}, "on_each_pair's_order": {"agree": 3, "disagree": 0}, "mean_difference": -0.443, "mean_absolute_difference_as_percent_of_the_mean_size": 10.7, "mean_absolute_difference_in_changes_between_members_as_percent_of_their_mean_size": 8.3}, "rev-vdW-DF2 against r²SCAN+rVV10": {"on_each_member's_sign": {"agree": 3, "disagree": 0}, "on_each_pair's_order": {"agree": 3, "disagree": 0}, "mean_difference": -0.78, "mean_absolute_difference_as_percent_of_the_mean_size": 18.9, "mean_absolute_difference_in_changes_between_members_as_percent_of_their_mean_size": 18.8}, "ωB97M-V against r²SCAN+rVV10": {"on_each_member's_sign": {"agree": 3, "disagree": 0}, "on_each_pair's_order": {"agree": 3, "disagree": 0}, "mean_difference": -0.147, "mean_absolute_difference_as_percent_of_the_mean_size": 3.6, "mean_absolute_difference_in_changes_between_members_as_percent_of_their_mean_size": 12.5}, "RPBE against r²SCAN+rVV10": {"on_each_member's_sign": {"agree": 3, "disagree": 0}, "on_each_pair's_order": {"agree": 3, "disagree": 0}, "mean_difference": -2.48, "mean_absolute_difference_as_percent_of_the_mean_size": 60.0, "mean_absolute_difference_in_changes_between_members_as_percent_of_their_mean_size": 14.6}}}]}